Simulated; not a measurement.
{"formula": "Rh10As4P", "space_group": "R-3m", "property": "relaxed structure and formation energy", "method": {"name": "r²SCAN", "program": "dft", "known_error": "On compounds other than oxides and halides in our tests, it missed measured formation enthalpies by 0.06 eV per atom and volumes by 1.6% on average. Its competing phases and elements may have used any of our builds. Put on one zero, their energies agreed within 0.13 meV per atom in nine of ten, but about one magnetic run in fifty ended in another state."}, "notes": ["A learned potential took the relaxation's first steps, and DFT finished it. No distortion of lower symmetry was looked for, except any that an order of spins or orbitals brings, so the crystal may be unstable against one.", "The hull is built from a list of measured and predicted phases of these elements, in the same method. Most of those were relaxed by a learned potential and then loosely by DFT, which in a few left the potential's cell as it was.", "In our tests the cohesive energies of 22 transition metals missed by 0.4 eV per atom on average, and a compound carries its elements' errors in proportion.", "The states at the Fermi level are averaged over about 0.1 eV.", "A label such as Rh1 counts that element's sites, in the structure's order.", "The formation energy is relative to fcc Rh, black As (not its usual form) and black P (measured enthalpies usually start from red P or else from white P, which lies higher).", "Our list of phases has no other structure of this formula, so none was compared.", "The relaxed crystal is itself among the listed phases, one from the Materials Project."], "structure": {"cell": {"a": 3.999, "c": 48.976}, "sites": [["Rh", "6c", 0, 0, 0.0476], ["Rh", "6c", 0, 0, 0.1499], ["Rh", "6c", 0, 0, 0.2513], ["Rh", "6c", 0, 0, 0.3484], ["Rh", "6c", 0, 0, 0.4492], ["As", "6c", 0, 0, 0.2005], ["As", "6c", 0, 0, 0.3987], ["P", "3a", 0, 0, 0]], "relaxed_in": "r²SCAN", "before_relaxation": {"source": "a calculated one from the Materials Project", "space_group": "R-3m", "cell": {"a": 4.036, "c": 49.781}, "sites": [["Rh", "6c", 0, 0, 0.0473], ["Rh", "6c", 0, 0, 0.15], ["Rh", "6c", 0, 0, 0.2513], ["Rh", "6c", 0, 0, 0.3483], ["Rh", "6c", 0, 0, 0.4491], ["As", "6c", 0, 0, 0.2006], ["As", "6c", 0, 0, 0.3986], ["P", "3a", 0, 0, 0]]}}, "values": {"formation_energy_eV_per_atom": -0.584, "energy_above_hull_meV_per_atom": 5, "cohesive_energy_eV_per_atom": 5.2, "band_gap_eV": 0.0, "states_at_fermi_level_per_eV_per_atom": 0.34, "unenhanced_sommerfeld_coefficient_mJ_per_K2_per_mol_of_atoms": 0.81, "density_g_per_cm3": 9.98, "volume_Å3_per_atom": 15.08, "magnetic_order": "none", "dimensions_of_bonding": 3, "is_polar": false, "nearest_neighbours_Å": {"Rh–P": 2.33, "Rh–As": 2.45}, "neighbours": {"Rh1": "1 P at 2.33 Å, 3 As at 2.47 Å and 6 Rh (3 at 2.80 and 3 at 2.86 Å) [RhPAs₃ tetrahedron]", "Rh2, Rh3 and Rh5": "4 As at 2.45 to 2.49 Å and 6 Rh at 2.84 to 2.86 Å [RhAs₄ tetrahedron]", "Rh4": "3 P at 2.42 Å, 1 As at 2.46 Å and 6 Rh (3 at 2.74 and 3 at 2.80 Å) [RhP₃As tetrahedron]", "As1 and As2": "8 Rh at 2.45 to 2.49 Å [AsRh₈ cube]", "P": "8 Rh (2 at 2.33 and 6 at 2.42 Å) [PRh₈ cube]"}, "lowest_mixture_of_other_formulas": [{"formula": "Rh2As", "space_group": "Fm-3m", "share_of_atoms": 0.8, "formation_energy_eV_per_atom": -0.525, "structure_is_from": "the Materials Project"}, {"formula": "Rh2P", "space_group": "Fm-3m", "share_of_atoms": 0.2, "formation_energy_eV_per_atom": -0.844, "structure_is_from": "the Materials Project"}], "energy_above_that_mixture_meV_per_atom": 5}, "notes_on_the_results": {"notes": ["Through its 3 As and 1 P, Rh1 shares edges with 6 Rh, and corners with 16 Rh (Rh–P/As–Rh 108 to 180°). Through their 4 As, Rh2, Rh3 and Rh5 each share edges with 6 Rh, and corners with 16 Rh (Rh–As–Rh 109 to 180°). Through its 1 As and 3 P, Rh4 shares edges with 6 Rh, and corners with 16 Rh (Rh–P/As–Rh 108 to 180°).", "No lower state came from starting with parallel spins."]}, "run_times": {"relaxation_and_ground_state": ["The learned potential PET-MAD, first guess at the structure, which DFT may not use (15 atoms): 14 s on 4 vCPUs (Intel Xeon).", "r²SCAN single point, 5 runs (15 atoms): from 11 s (169 k-points, light settings) to 27 s (400 k-points) on 4 vCPUs (AMD EPYC), summing to 94 s.", "r²SCAN relaxation, 2 runs (15 atoms, 5 steps): 14 s (196 k-points) and 18 s (400 k-points) on 16 vCPUs.", "r²SCAN single point with band energies (15 atoms, 200 k-points, bands at 148 k-points): 15 s on 16 vCPUs (AMD EPYC).", "Together these used 20 vCPU-minutes."]}}